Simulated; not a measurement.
{"formula": "Gd3YO6", "space_group": "R-3", "property": "pair of antisites", "of": {"defect": "Gd and Y on each other's sites", "charge": 0}, "method": {"name": "r²SCAN supercell, relaxed in a fixed cell", "program": "dft", "known_error": "It wasn't checked against measurement; in our tests larger cells changed it by up to 0.52 eV, and may change it by more where the two atoms aren't neighbours or leave their sites."}, "notes": ["Two nearby atoms of unlike elements, from among Gd and Y, were exchanged in an antiferromagnetic supercell of 80 atoms that repeats every 11.4 Å, and all atoms were relaxed in the fixed cell.", "Only the neutral defect was calculated, though in a crystal with a gap a charged one may cost less.", "An element's sites are numbered in the order in which the structure lists them.", "The remaining notes are on the crystal's structure and ground state.", "The gap in r²SCAN is typically 20 to 30% too narrow, by our tests.", "r²SCAN can choose the wrong magnetic order, or give one to a crystal that really has none."], "values": {"energy_to_exchange_two_nearby_atoms_eV": 0.13}, "structure": {"cell": {"a": 9.727, "c": 11.405}, "sites": [["Gd", "18f", 0.0386, 0.2658, 0.2096], ["Y", "3a", 0, 0, 0], ["Y", "3b", 0, 0, 0.5], ["O", "18f", 0.0279, 0.1868, 0.8719], ["O", "18f", 0.0269, 0.2168, 0.4036]], "relaxed_in": "r²SCAN", "starting_structure": "a calculated one from the Materials Project"}, "ground_state": {"method": "r²SCAN", "program": "dft", "energy_above_hull_meV_per_atom": 15, "magnetic_order": "antiferromagnetic"}, "notes_on_the_results": {"notes": ["The cheapest pair is Gd–Y2 (3.53 Å), whose exchange takes 0.13 eV.", "The mean distance to the atoms that were nearest to each site goes from 2.34 to 2.31 Å with Y on Gd's site (6 O) and from 2.27 to 2.30 Å with Gd on Y2's site (6 O).", "The exchanged atoms' moments: Gd +6.8 μB, against +6.8 on its own site. Each is counted in a sphere whose size follows the atom's shortest bond, so part of a change can come from that. The crystal's gap in r²SCAN is 4.35 eV, and the swap leaves no level deep in it, and no free electrons or holes.", "A learned potential (PET-OMat) gave DFT its first guesses, and found no other low minimum by pushing the atoms around this pair, leaving aside any in which it goes back. Also relaxed: Gd–Y1 (3.40 Å), 0.11 eV higher."]}, "run_times": {"this_property": ["The learned potential PET-OMat, relaxations of a supercell with an antisite pair (80 atoms, 2 defect positions): 34 s on 16 vCPUs (AMD EPYC).", "r²SCAN relaxation in a fixed cell, 3 runs (80 atoms, 4 k-points, spin-polarised, 4 steps): 37 s to 1.8 min each on 16 vCPUs, summing to 3.6 min.", "r²SCAN single point, 4 runs (80 atoms, spin-polarised): from 26 s (4 k-points) to 5.0 min (3×3×3 k-mesh) on 16 vCPUs, summing to 8.3 min.", "r²SCAN single point, 2 runs (20 atoms, spin-polarised): 13 s (16 k-points) and 1.9 min (108 k-points) on 4 vCPUs.", "Together these used 3.5 vCPU-hours.", "Its runs, timed or not, include those on the perfect crystal."]}}